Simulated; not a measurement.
{"formula": "Y2Ru2O7", "space_group": "Fd-3m", "property": "quasiparticle band gap", "method": {"name": "G₀W₀ from HSE06, without phonons or spin–orbit coupling", "program": "VASP 6.6.1", "known_error": "We have no test on such magnets, and in our tests on 15 magnetic insulators of 3d metals, G₀W₀ from HSE06 was within 0.45 eV of the measured gap, mostly an optical one, in five of divalent manganese, and 0.8 to 1.8 eV too wide in the others, but in one more, which r²SCAN leaves nearly without a gap, it was 1.1 eV too narrow."}, "notes": ["Whether the gap is direct is judged in the zone of the magnetic cell, which is twice as large as the crystal's primitive cell and folds its bands.", "Spin–orbit coupling on Ru could move the gap by tenths of an eV or more, either way.", "VASP gives the quasiparticle levels, in the ground state's magnetic order, and our own scripts extrapolate them in k-points and basis and interpolate them between k-points.", "The remaining notes are on the crystal's structure and ground state.", "r²SCAN can choose the wrong magnetic order, or give one to a crystal that really has none."], "caution": "Some of these results are doubtful; see the notes after them.", "structure": {"origin_choice": 2, "cell": {"a": 10.148}, "sites": [["Y", "16c", 0, 0, 0], ["Ru", "16d", 0.5, 0.5, 0.5], ["O", "8a", 0.125, 0.125, 0.125], ["O", "48f", 0.4138, 0.125, 0.125]], "relaxed_in": "r²SCAN", "starting_structure": "a calculated one from the Materials Project"}, "values": {"band_gap_eV": 1.7, "gap_type": "indirect, but nearly direct", "least_direct_gap_eV": 1.91, "numerical_error_eV": 0.26, "band_gap_with_spin_orbit_eV": null, "band_gap_in_HSE06_eV": 1.57, "quasiparticle_weight_at_valence_top": 0.75, "quasiparticle_weight_at_conduction_bottom": 0.76}, "ground_state": {"method": "r²SCAN", "program": "our DFT code", "energy_above_hull_meV_per_atom": 0, "band_gap_eV": 0.13, "magnetic_order": "antiferromagnetic", "kind_of_order_is_decided_in_this_method": false}, "notes_on_the_results": {"notes": ["By their charge within the atoms' spheres, the states at the top are 65% Ru d and 20% O p, and those at the bottom 74% Ru d. In these runs HSE06's own gap is 1.57 eV. The electrons' permittivity ε∞, in the RPA on HSE06's orbitals, is 5.2 on the finest mesh. The quasiparticles' weights Z are 0.75 at the top and 0.76 at the bottom.", "Convergence: meshes of 2 and 4 k-points, with the screening and the empty bands cut off at 100 eV, put the two edge states 1.52 eV apart. Extrapolating the mesh changes that by −0.01 eV, and extrapolating the basis by +0.19 eV. These steps are numerical, and only their sum is G₀W₀'s gap. The basis's effect was found by G₀W₀ from r²SCAN+U on a coarse mesh, in the chemical cell with parallel spins, with cutoffs of up to 330 eV, and carried to these states by a fit on their orbitals. The gap's numerical error is about ±0.26 eV, mostly from interpolating between the mesh's k-points.", "With spin–orbit coupling and the spins along c, the gap is 1.69 eV. The shifts are those of like states in PBEsol+U, at the edges' k-points and others near them in energy. They are found in a fixed potential, so any reordering of the d orbitals is left out. Self-consistent r²SCAN+U was tried first, but didn't finish, or didn't reach this state or find its like levels. These values with the coupling are unsure, since on Ru the coupling may be strong enough to reorder a shell or to bring another level to the gap, which such shifts would miss.", "HSE06 can hold up moments and open a false gap in a compound of a 4d or 5d metal that is really a metal, as many ruthenates and molybdates are.", "The remaining notes are on the crystal's structure and ground state.", "The magnetic order is undecided, since the states that were compared may fill their orbitals differently.", "In its magnetic order, a distortion shifts atoms by up to 0.01 Å, which is averaged out in the structure that is given.", "The ground state leaves out spin–orbit coupling, which is strong on Ru, and can change or remove the moments, and with them the order and any gap."]}, "run_times": {"this_property": ["Our DFT code, HSE06 single point with band energies (44 atoms, 18 k-points, bands at 4 k-points, spin-polarised): 4.2 min on 32 vCPUs (AMD EPYC)."]}}